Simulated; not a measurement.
{"formula": "YSc2RhAl3Si2", "space_group": "Amm2", "property": "optical response and colour of a metal", "method": {"name": "r²SCAN", "program": "dft", "known_error": "In our tests on 21 metals, its reflectance near 633 nm missed the measured one by 4 percentage points in the median, but by 19 to 28 in copper, TiN and AuAl₂, and in an earlier test by 38 in VN."}, "notes": ["The spectrum is that of independent particles, without local fields or spin–orbit coupling. The free electrons' damping isn't calculated, but taken as 0.1 eV. The transitions between bands are smeared by 0.1 eV, and their lifetimes, which would smooth peaks and dips, are left out.", "A reflectance is a flat surface's at normal incidence, and the colour is that of its mirror reflection in daylight. They and ε are means over polarisations. The film is free-standing and has that mean ε, and the sunlight is AM1.5G. The sphere is far smaller than the wavelength, and a value for a range is a mean over photon energy. The dip is the lowest clear local minimum from 390 to 750 nm, and its place is only rough.", "The lowest plasmon is taken as the first energy at which ε₁ rises through zero with an ε₂ under 2, or under 5 if that zero is sharp. The strongest peak of energy loss can lie far higher. Over 8 eV ε₁ often grazes zero, so the plasmon can be many eV wide, and another zero could have counted. Its energy hasn't been tested against measurement."], "values": {"unscreened_plasma_energy_of_free_electrons_eV": 2.74, "least_unscreened_plasma_energy_over_polarisations_eV": 2.6, "polarisation_of_plasmon_and_onset": "none, as they are those of the mean ε", "lowest_plasmon_eV": 15.9, "interband_onset_eV": null, "reflectance_percent": {"450 nm": 51, "550 nm": 47, "633 nm": 49, "650 nm": 49}, "permittivity_at_633_nm": {"ε1": 9.1, "ε2": 20}, "dip_in_reflectance": {"wavelength_nm": 530, "reflectance_percent": 47}, "interband_ε2": {"0.5 eV": 23, "0.75 eV": 10, "1 eV": 19, "1.25 eV": 22, "1.5 eV": 22, "2 eV": 20, "3 eV": 16, "5 eV": 8.6}, "colour_CIELAB": {"L*": 75, "a*": 2, "b*": -2, "C*": 3}, "sunlight_absorbed_by_an_opaque_piece_percent": 50, "daylight_through_a_10_nm_film_percent": 23, "width_of_hyperbolic_range_eV": 0.0, "absorption_of_a_small_sphere_in_water_um2_per_um3": {"400 to 700 nm": 11, "700 to 1350 nm": 3.9}, "mean_interband_ε2_from_800_to_2500_nm": 18}, "structure": {"cell": {"a": 4.121, "b": 11.658, "c": 6.646}, "sites": [["Y", "2a", 0, 0, 0], ["Sc", "4d", 0, 0.2086, 0.3742], ["Rh", "2a", 0, 0, 0.5666], ["Al", "2b", 0.5, 0, 0.3423], ["Al", "4e", 0.5, 0.1196, 0.6958], ["Si", "4e", 0.5, 0.1714, 0.0804]], "relaxed_in": "r²SCAN", "starting_structure": "a calculated one from the Open Quantum Materials Database"}, "ground_state": {"method": "r²SCAN", "program": "dft", "energy_above_hull_meV_per_atom": 8, "magnetic_order": "none"}, "notes_on_the_results": {"notes": ["The free electrons' plasma energy is 2.74 eV (2.9 along a, 2.7 along b and 2.6 along c). The mean ε₁ first rises through zero at 0.63 eV, but with an ε₂ of 15 that is too damped to count as a plasmon. The lowest zero that is sharp, or has little loss, is the plasmon at 15.90 eV.", "Up to 8 eV, the mean ε₂ of the transitions between bands has a local peak of 24 at 1.2 eV. It is already over 1 at 0.3 eV, the lowest energy that is looked at, so no onset is given. A clear window, in which it stays under 1 just above the plasmon, is looked for only where the plasmon lies under 5 eV.", "At 633 nm, depending on the polarisation, it reflects 49% along a, 51% along b and 48% along c, a contrast of 3 points.", "The absorption of a small sphere of it in water has no strong, clear peak between 0.5 and 5 eV, but rises to 63 μm² per μm³ by 5 eV. The sphere's plasmon needs ε₁ near −3.5 and a small ε₂.", "From 2.69 eV to 3.00 eV, ε₁ is negative for one polarisation and positive for another, and that is the widest of several such stretches. But to count as hyperbolic it has to be larger in size than ε₂ in both, and no such range is 0.05 eV wide. Within that stretch it comes nearest at 2.80 eV, where ε is 6.7 + 14i along a, −2.1 + 20i along b and 0.82 + 21i along c."]}, "run_times": {"this_property": ["r²SCAN single point with independent-particle optics (9 atoms, 420 k-points, 68 empty bands, k·p interpolation between the k-points): 28 min on 4 vCPUs (AMD EPYC)."]}}